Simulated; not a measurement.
{"formula": "YMg2Al2", "space_group": "I4/mmm", "property": "orbital make-up of the electronic states", "method": {"name": "r²SCAN, with Löwdin's projections of the states", "program": "our DFT code", "known_error": "In our tests on 61 crystals, our DFT code and VASP agreed within 0.05 eV on a centre and 1 point on a share nine times in ten, but another choice of orbitals often changes a share by 10 to 60% of itself, and typically moves a centre by 0.1 eV, or by 0.3 for an early metal's d and 0.7 for a metal's p."}, "notes": ["Our DFT code projects the states on free atoms' orbitals, made orthogonal by Löwdin's method, and our own script averages over energy, so counts and shares are approximate.", "A shell's centre is the mean energy of the middle 80% of its filled states, over all its element's atoms, and its marks are the means around their 10% and 90% points. Its count includes its share of the bonds, so a formally empty shell has one too.", "Energies are from the Fermi level, and states are counted down to −17 eV. A shell may have gaps between its marks, so its centre is a mean and needn't be a level. Weight in a distant band can pull a mark far out, and the centre too.", "Densities of states are of both spins, and are converged to about 5%, except beside narrow peaks and in dips. Those at the Fermi level are averaged over about 0.1 eV, so beside a steep edge they take in its tail.", "The rest of the states lies in shells that aren't named, such as most elements' outer s, or in no orbital, as between the atoms. Most metals' empty p shells aren't projected on, so their neighbours' counts and shares take in part of that weight.", "The d shell of Y is wide enough to take in part of the neighbours' states, so its weight in the filled states and at the Fermi level can be too high."], "structure": {"cell": {"a": 4.298, "c": 12.153}, "sites": [["Y", "2a", 0, 0, 0], ["Mg", "4d", 0, 0.5, 0.25], ["Al", "4e", 0, 0, 0.3983]], "relaxed_in": "r²SCAN", "starting_structure": "a calculated one from the Alexandria database"}, "values": {"filled_shells": {"Y 4d": {"electrons_per_atom": 2.1, "centre_eV": -1.73, "lower_mark_eV": -5.2, "upper_mark_eV": -0.3}, "Al 3p": {"electrons_per_atom": 3.0, "centre_eV": -2.2, "lower_mark_eV": -5.0, "upper_mark_eV": -0.6}}, "states_at_the_fermi_level_per_eV_per_atom": 0.32, "mean_states_per_eV_per_atom_in_ranges_from_the_fermi_level": {"−1.5 to 0 eV": 0.53, "−0.3 to 0 eV": 0.32, "0 to 0.3 eV": 0.34, "0 to 1.5 eV": 0.41}, "shares_at_the_fermi_level_percent": {"Y 4d": 47, "Al 3p": 34, "the rest": 20}, "states_at_the_fermi_level_per_eV_per_atom_of_its_element": {"Y 4d": 0.75, "Al 3p": 0.27}}, "ground_state": {"method": "r²SCAN", "program": "our DFT code", "energy_above_hull_meV_per_atom": 131, "magnetic_order": "none"}, "notes_on_the_results": {"notes": ["Within 1.5 eV of the Fermi level the density of states, per eV and atom and averaged over about 0.1 eV, is highest (0.64) at −1.45 eV. Within 1.5 eV of the Fermi level it is lowest (0.31) at −0.15 eV."]}, "run_times": {"this_property": ["Our DFT code, r²SCAN single point with density of states (5 atoms, 9×9×9 k-mesh, 16×16×16 k-mesh for the density of states): 28 s on 4 vCPUs (Intel Xeon)."]}}